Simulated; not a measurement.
{"formula": "Sm2O2Se", "space_group": "P-3m1", "property": "dielectric response", "method": {"name": "r²SCAN perturbation theory, at 0 K", "program": "our DFT code", "known_error": "In our tests against measurements, in r²SCAN, electronic permittivities of main-group and closed-shell compounds were typically 4% too high (65 crystals), and static ones under 20 were 4% off (85, mostly measured at room temperature); in oxides with 4f in the core, three electronic ones were within 7% and four static ones under 30 were 1 to 22% off."}, "notes": ["The indices and the reflectance, at normal incidence, hold well below the gap and above the vibrations, and the polarisability is by Clausius and Mossotti's relation. A single permittivity is a mean over directions, and the single index and the reflectance follow from the mean electronic permittivity. The principal indices are listed lowest first, and the birefringence is their spread.", "Tensors have x along a and y in the plane of a and b, and a Born tensor is that of the atom at its site's listed position, with a row for each direction of the field.", "The listed frequencies are harmonic, at Γ and transverse, with each degenerate set given once. Stability away from Γ wasn't calculated.", "The remaining notes are on the crystal's structure and ground state.", "Sm is calculated as trivalent, with its 4f electrons held in the core, so their moment and levels are left out. Its PAW file is pslibrary's, regenerated with an added f projector that was set by agreement with VASP.", "Sm's empty 4f level may really lie below the conduction band, and narrow the gap.", "The gap in r²SCAN is usually too narrow, unless a real 4f level lies inside it."], "caution": "Some of these results are doubtful; see the notes after them.", "values": {"static_permittivity": 13.5, "electronic_permittivity": 5.19, "ionic_permittivity": 8.33, "refractive_index": 2.28, "principal_refractive_indices": [2.274, 2.274, 2.284], "birefringence": 0.009, "reflectance_below_the_gap": 0.152, "electronic_polarisability_Å3_per_formula_unit": 12.9, "static_permittivity_tensor": [[13.3, 0, 0], [0, 13.3, 0], [0, 0, 13.9]], "electronic_permittivity_tensor": [[5.17, 0, 0], [0, 5.17, 0], [0, 0, 5.21]], "born_charges_e": [{"site": "Sm", "mean": 3.9, "tensor": [[3.78, 0, 0], [0, 3.78, 0], [0, 0, 4.15]]}, {"site": "O", "mean": -2.8, "tensor": [[-2.72, 0, 0], [0, -2.72, 0], [0, 0, -2.95]]}, {"site": "Se", "mean": -2.21, "tensor": [[-2.12, 0, 0], [0, -2.12, 0], [0, 0, -2.39]]}], "infrared_active_frequencies_cm-1": [135, 173, 342, 415], "permittivity_that_each_adds": [2.24, 1.79, 3.19, 1.11], "other_optical_frequencies_cm-1": [106, 199, 406, 442], "highest_polar_longitudinal_frequency_cm-1": 545}, "structure": {"cell": {"a": 3.935, "c": 6.943}, "sites": [["Sm", "2d", "1/3", "2/3", 0.2895], ["O", "2d", "1/3", "2/3", 0.6254], ["Se", "1a", 0, 0, 0]], "relaxed_in": "r²SCAN", "starting_structure": "a measured one from the Crystallography Open Database"}, "ground_state": {"method": "r²SCAN", "program": "our DFT code", "energy_above_hull_meV_per_atom": 0, "magnetic_order_without_4f_moments": "none"}, "notes_on_the_results": {"notes": ["The k-mesh may be coarse for the vibrations. It wasn't refined further, since a small error in their forces would change the static permittivity by under 4%.", "Of the 8.33 that the ions add to the mean permittivity, 3.19 comes from the vibration at 342 cm⁻¹ (kinetic energy 92% O), 2.24 from that at 135 cm⁻¹ (80% Se and 19% Sm) and 1.79 from that at 173 cm⁻¹ (77% Se and 23% Sm). The polar vibrations' mean frequency, weighted by what each adds and taken over inverse squares, is 196 cm⁻¹.", "The lowest optical vibration's kinetic energy is 98% Sm, and the highest one's 99% O.", "The structure's symmetry forbids piezoelectricity.", "The remaining notes are on the crystal's structure and ground state.", "Learned potentials relaxed some other structures of this formula and put them higher, and DFT didn't calculate them, so one may still be lower."]}, "run_times": {"this_property": ["Our DFT code, r²SCAN DFPT Γ-point phonons, permittivity and Born charges with their ground state (5 atoms, 144 k-points, 144-point k-mesh for the field's response in a reduced basis, 400-point k-mesh for the sum of the electric susceptibility): 2.7 min on 4 vCPUs (AMD EPYC)."]}}